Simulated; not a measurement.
{"property": "XPS core-level shifts at a defect", "host": "bulk 2H-WS₂", "formula": "WS2", "space_group": "P6_3/mmc", "defect": "Ta on a site of W next to a vacancy of S", "symbol": "Ta_W–v_S(-1)", "charge": -1, "series": ["Core-level shifts of Ta in bulk 2H-WS₂", "Core-level shifts of the host's atoms around a guest on a site of W next to a vacancy of S in bulk 2H-WS₂"], "method": "Every value is calculated by DFT, and not measured, in the plane-wave PAW program VASP 6.6.1. The cell has 120 sites, on the measured lattice (Schutte et al., Journal of Solid State Chemistry, 1987, doi:10.1016/0022-4596(87)90057-0), with one mean-value k-point, a cutoff of 320 eV and the PAW files S_GW, Ta_pv and W_sv. The start is the lowest state of this charge in an earlier search of many sites, shapes and spins, in r²SCAN and HSE06. Its relaxation is in the meta-GGA r²SCAN, as a closed shell. That state's bonds, charges and core levels are used to choose at most three atoms, within 5.5 Å of the defect. On that structure, r²SCAN, the screened hybrid HSE06 and the GGA PBEsol give each one's binding energy as the difference of two total energies (ΔSCF), without and with a whole core hole. Its electron leaves the cell, the valence electrons relax, and the atoms and the other core electrons are held. The hole has no spin, and there is no spin–orbit coupling. Such an energy holds a constant of the PAW file, so only its shift is given, from a reference in the same supercell. Our own code aligns each cell with the perfect one by its far atoms' core levels, and takes out the potential of a charged defect's images, as Kumagai and Oba's point charges (Phys. Rev. B 89, 195205) in the crystal's calculated static permittivity. Bader charges are from critic2, with the smooth valence density summed in the whole density's basins, so they can differ from all-electron ones. The warm-ups start from neutral atoms' density, which in a charged cell draws a harmless warning from VASP's mixer (BRMIX).", "definitions": "A positive shift is to a higher binding energy. It's that between two peaks of one sample, with one Fermi level, in the limit of few defects. A defect that moves the Fermi level also moves all the peaks together, which isn't counted. A charged defect's own potential is counted, with no screening by free carriers or by a nearby defect of the other sign. The initial-state part is from the Kohn–Sham core level in the ground state, and the screening part is the rest, which is negative where the electrons screen the hole better than at the reference. The final state is the one that an SCF with a closed shell reached, and there are no satellites, widths or intensities. Few atoms lie beside a dilute defect, so a shift doesn't show that its peak could be seen. A small v is a vacancy.", "lab_check": "This method missed its lab check, whose mark was a mean miss of 25%. On 36 shifts of a host's atom with one or two known bonds changed, r²SCAN's mean miss was 0.63 eV, or 56% of the measured shifts' mean size (59% in HSE06 and 52% in PBEsol). Of the 34 that were measured at 0.3 eV or more, it gave 33 the right sign and 1 almost no shift, but it gave the smaller shift of Si–H in silicon the wrong sign. All are lines of O, C, Si, Ge or As, so no metal's line was checked, and none was measured at a lone defect in a bulk crystal. They are of the same bond at a surface, at an interface or in a film, where its strain, screening and charge differ. Our shift was too large in 13 of the 14 where our defect was charged (mostly O–H), and too small in 15 of the 22 where it was neutral. On 6 shifts between two forms of a guest, mostly in heavily doped or implanted samples, r²SCAN's mean miss was 2.55 eV (89%), with every sign right. Most of that miss is from two shifts in SiO₂ between forms of opposite charge, which it made about 2.5 times too large.", "known_error": "In our tests in r²SCAN, a cell about twice as large moved 35 shifts at 16 charged defects by a mean 0.02 eV (1.5% of their mean size) and at most 0.08, and 12 shifts at 6 neutral ones by a mean 0.04 eV (6%) and at most 0.15, at a deep defect in silicon. A cutoff of 600 eV with harder PAW files for the light elements moved 20 shifts by a mean 0.01 eV (0.7%). Like atoms' core levels in the perfect cells differ by up to 0.04 eV, and mostly by under 0.01, so a shift of under 0.1 eV means little. Searching 61 defects again, with three times the random moves, found a lower state at 7 of their 183 stable charges (4%).", "notes": ["In our test on one pair of gas molecules, the frozen core of this PAW file for Ta made the Ta 4f shift 16% larger than all-electron ΔSCF's in PySCF.", "In our tests on a few gas molecules, the frozen core of this PAW file for S made S 2p shifts about 6% larger than all-electron ΔSCF's in PySCF."], "lines": [{"line": "Ta 4f", "atom": "Ta1", "which": "the defect's own Ta", "neighbours_in_r²SCAN": "5 S at 2.41 to 2.44 Å and 2 W at 3.04 Å", "Bader_charge_in_r²SCAN_e": 1.57, "against": "the line of Ta_W(-1) in the same crystal", "shift_eV": {"r²SCAN": 0.06, "HSE06": 0.08, "PBEsol": 0.06}, "agreement_between_methods": "The three methods agree that it's within 0.1 eV of zero. They span 0.02 eV.", "parts_in_r²SCAN_eV": {"initial_state": 0.12, "screening": -0.06}, "alignment_and_images_included_in_r²SCAN_eV": -0.08, "reference_sites_in_r²SCAN": [{"neighbours": "6 S at 2.44 Å", "Bader_charge_e": 1.71}]}, {"line": "S 2p", "atom": "S4", "which": "the S whose bonds the defect changes most, or one of several such, which is on or near a site of its own, 2.4 Å from the nearest part of the defect", "neighbours_in_r²SCAN": "2 W at 2.38 Å and 1 Ta at 2.41 Å", "Bader_charge_in_r²SCAN_e": -0.76, "against": "the line of S in the perfect crystal", "shift_eV": {"r²SCAN": -0.82, "HSE06": -0.84, "PBEsol": -0.79}, "agreement_between_methods": "The three methods agree on the sign. They span 0.05 eV, or 6% of their mean size.", "parts_in_r²SCAN_eV": {"initial_state": -0.86, "screening": 0.04}, "alignment_and_images_included_in_r²SCAN_eV": -0.41, "reference_sites_in_r²SCAN": [{"neighbours": "3 W at 2.40 Å", "Bader_charge_e": -0.68}]}, {"line": "W 4f", "atom": "W2", "which": "the W whose bonds the defect changes most, or one of several such, which is on or near a site of its own, 2.4 Å from the nearest part of the defect", "neighbours_in_r²SCAN": "5 S at 2.38 to 2.40 Å and 1 Ta at 3.04 Å", "Bader_charge_in_r²SCAN_e": 1.06, "against": "the line of W in the perfect crystal", "shift_eV": {"r²SCAN": -0.69, "HSE06": -0.7, "PBEsol": -0.66}, "agreement_between_methods": "The three methods agree on the sign. They span 0.04 eV, or 6% of their mean size.", "parts_in_r²SCAN_eV": {"initial_state": -0.62, "screening": -0.07}, "alignment_and_images_included_in_r²SCAN_eV": -0.4, "reference_sites_in_r²SCAN": [{"neighbours": "6 S at 2.40 Å", "Bader_charge_e": 1.36}]}], "structure_in_r²SCAN": {"shape": "One Ta lies on a 6-fold site of W, with 5 S at 2.41 to 2.44 Å and 2 W at 3.04 Å. A 3-fold site of S is empty, 2.37 Å from the Ta.", "largest_force_eV_per_Å": 0.02, "triplet_above_the_closed_shell_at_this_structure_and_k_point_eV": 1.22, "nearest_and_most_shifted_atoms": {"columns": "atom, x, y and z (Å from the defect's middle), Bader charge (e), and initial-state shift (eV; S 2p, Ta 4f and W 4f) from its own site in the perfect crystal, or for one of the defect's own atoms from its reference", "rows": ["Ta1 0.001 0.874 0.800 +1.57 +0.12", "W2 -1.504 -1.767 0.822 +1.06 -0.62", "W3 1.509 -1.767 0.820 +1.09 -0.62", "S4 0.003 -0.896 2.443 -0.76 -0.86", "S5 -1.576 1.873 2.348 -0.74 -0.66", "S6 1.583 1.871 2.345 -0.74 -0.66", "S7 1.568 1.813 -0.811 -0.77 -0.71", "S8 -1.568 1.816 -0.808 -0.77 -0.71", "S9 -3.057 -0.880 -0.782 -0.72 -0.42", "S10 3.062 -0.881 -0.786 -0.72 -0.43", "S11 -1.527 -3.543 -0.787 -0.71 -0.39", "S12 1.530 -3.543 -0.789 -0.71 -0.40", "W13 -3.139 0.931 0.771 +1.32 -0.48", "W14 3.144 0.930 0.766 +1.32 -0.48", "W15 1.576 3.675 0.741 +1.32 -0.50", "W16 -1.576 3.679 0.744 +1.32 -0.50"]}, "references": {"Ta_W(-1)": "One Ta lies on a 6-fold site of W, with 6 S at 2.44 Å."}, "primitive_cell_Å": ["3.1530 0.0000 0.0000", "-1.5765 2.7306 0.0000", "0.0000 0.0000 12.3230"], "supercell_matrix": [[0, -4, 0], [1, 0, 1], [-5, -3, 0]], "nearest_image_Å": 12.6}, "run_times": ["r²SCAN relaxation in VASP, with core levels and a triplet's single point, 2 runs (119 to 120 atoms): 529 to 648 s each on 16 vCPUs (AMD EPYC, Intel Xeon).", "r²SCAN relaxation of the perfect cell in VASP, with core levels (120 atoms): 368 s on 16 vCPUs (AMD EPYC).", "r²SCAN single point in VASP, and its Bader charges in critic2, 3 runs (119 to 120 atoms): 146 to 278 s each on 16 vCPUs (AMD EPYC).", "r²SCAN single points without a core hole and with each, in VASP, from a semilocal warm-up, 4 runs (119 to 120 atoms): 343 to 1,291 s each on 16 vCPUs (AMD EPYC, Intel Xeon).", "HSE06 single point without a core hole, in VASP, from a semilocal warm-up, 3 runs (119 to 120 atoms): 841 to 970 s each on 16 vCPUs (AMD EPYC, Intel Xeon).", "HSE06 single point with a core hole, in VASP, from a semilocal warm-up, 6 runs (119 to 120 atoms): 853 to 997 s each on 16 vCPUs (AMD EPYC, Intel Xeon).", "PBEsol single points without a core hole and with each, in VASP, from a semilocal warm-up, 4 runs (119 to 120 atoms): 160 to 430 s each on 16 vCPUs (AMD EPYC, Intel Xeon).", "PBEsol single point without a core hole, in VASP, from a semilocal warm-up (120 atoms): 90 s on 16 vCPUs (Intel Xeon)."]}